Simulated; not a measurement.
{"formula": "Rb3AuSe2", "space_group": "R-3c", "property": "effective masses", "method": {"name": "r²SCAN+rVV10 without spin–orbit coupling or phonons, as the bare bands' conductivity masses, averaged over each edge's carriers at 300 K", "program": "The DFT code and BoltzTraP2 26.3.1", "known_error": "We have no test on bands as narrow as its holes', whose masses depend strongly on the functional, and whose real carriers often hop as small polarons, while in our tests the electrons' masses of 12 semiconductors were 8% off HSE06's."}, "notes": ["A carrier's mass is the harmonic mean over directions.", "The distance to the next band is the least at one k-point, among the states within 0.1 eV of the edge.", "Spin–orbit coupling on its heavy atoms can change the masses markedly.", "Spin–orbit coupling splits a degenerate valence top, and can make the holes' density-of-states mass lighter.", "The remaining notes are on the crystal's structure and ground state.", "The gap in r²SCAN+rVV10 is typically 20 to 30% too narrow, by our tests.", "With spin–orbit coupling a gap in r²SCAN+rVV10 is usually too narrow, so it needn't be nearer the real one than the gap without."], "structure": {"cell": {"a": 9.268, "c": 18.462}, "sites": [["Rb", "18e", 0.2901, 0, 0.25], ["Au", "6b", 0, 0, 0], ["Se", "12c", 0, 0, 0.1317]], "relaxed_in": "r²SCAN+rVV10", "starting_structure": "a calculated one, made by putting other elements into a structure from the Materials Project or the Crystallography Open Database and relaxing it with the learned potential PET-OMat"}, "values": {"electron_mass_mₑ": 0.42, "electron_masses_by_direction_mₑ": {"in the ab plane": 0.7, "along c": 0.24}, "electron_density_of_states_mass_mₑ": 0.48, "effective_density_of_conduction_states_at_300_K_per_cm3": 8.3e+18, "conduction_bottom_at": "Γ", "distance_to_the_next_conduction_band_eV": 0.94, "hole_mass_mₑ": 9.3, "hole_masses_by_direction_mₑ": {"in the ab plane": 9.7, "along c": 8.6}, "hole_density_of_states_mass_mₑ": 13, "effective_density_of_valence_states_at_300_K_per_cm3": 1.1e+21, "valence_top_at": "Γ", "distance_to_the_next_valence_band_eV": 0.0}, "ground_state": {"method": "r²SCAN+rVV10", "program": "dft", "energy_above_hull_meV_per_atom": 0, "magnetic_order": "none"}, "notes_on_the_results": {"notes": ["Two bands meet at the valence top, to within 5 meV."]}, "run_times": {"this_property": ["r²SCAN+rVV10 single point with band energies (12 atoms, 3×3×3 k-mesh, bands at 19 k-points): 29 s on 4 vCPUs (Intel Xeon).", "r²SCAN+rVV10 single point with band energies, 5 runs (12 atoms, 3×3×3 k-mesh): from 11 s (bands at 125 k-points) to 40 s (bands at 320 k-points) on 16 vCPUs, summing to 2.2 min.", "BoltzTraP2, band interpolation and Boltzmann transport (12 atoms, 5 bands, 439 irreducible k-points): 10 s on 4 vCPUs (AMD EPYC).", "Together these used 38 vCPU-minutes."]}}